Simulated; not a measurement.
{"formula": "Ag8SnSe6", "space_group": "Pmn2_1", "property": "relaxed structure and ground state", "method": {"name": "RPBE", "program": "dft", "in_general": "The crystal is relaxed with density functional theory in a plane-wave PAW code, using RPBE, a GGA functional, with spin. DFT starts from a learned potential's guess (PET-MAD or PET-OMat) where that lies near the starting structure, and from the starting structure too where the guess goes far. A few collinear magnetic orders are tried wherever a moment survives, and the relaxation keeps the starting symmetry unless such an order lowers it. All this is at 0 K, for perfectly ordered crystals, without zero-point energy, spin–orbit coupling, a Hubbard U or long-range dispersion forces."}, "values": {"volume_Å3_per_atom": 25.87, "density_g_per_cm3": 6.23, "formation_energy_eV_per_atom": -0.145, "band_gap_eV": 0.13, "least_direct_gap_eV": 0.13, "magnetic_order": "none"}, "structure": {"cell": {"a": 8.106, "b": 8.143, "c": 11.758}, "sites": [["Ag", "2a", 0, 0.1151, 0], ["Ag", "2a", 0, 0.1716, 0.425], ["Ag", "4b", 0.2396, 0.6571, 0.0885], ["Ag", "4b", 0.2172, 0.6126, 0.834], ["Ag", "4b", 0.1916, -0.0046, 0.2268], ["Sn", "2a", 0, 0.7475, 0.489], ["Se", "2a", 0, 0.2716, 0.2175], ["Se", "2a", 0, 0.5154, 0.6421], ["Se", "2a", 0, 0.7824, 0.975], ["Se", "2a", 0, 1.0097, 0.6143], ["Se", "4b", 0.2402, 0.2643, 0.8647]], "relaxed_in": "RPBE", "starting_structure": "a measured one from the Crystallography Open Database", "before_relaxation": {"space_group": "Pmn2_1", "cell": {"a": 7.917, "b": 7.822, "c": 11.045}, "sites": [["Ag", "2a", 0, 0.1106, 0], ["Ag", "2a", 0, 0.2229, 0.4368], ["Ag", "4b", 0.1839, 0.6562, 0.1106], ["Ag", "4b", 0.2044, 0.6023, 0.8099], ["Ag", "4b", 0.2058, 0.0287, 0.2284], ["Sn", "2a", 0, 0.7501, 0.4726], ["Se", "2a", 0, 0.303, 0.1999], ["Se", "2a", 0, 0.497, 0.6628], ["Se", "2a", 0, 0.784, 0.9569], ["Se", "2a", 0, 0.992, 0.6109], ["Se", "4b", 0.2387, 0.2485, 0.8506]]}}, "measured": ["The calculation began from the structure of COD 1509989 (Gulay et al., Journal of Alloys and Compounds, 2002, doi:10.1016/S0925-8388(01)01970-3)."], "notes_on_the_results": {"notes": ["Relaxed Ag₈SnSe₆: space group Pmn2_1, 30 atoms in the primitive cell, 25.87 Å³ per atom, 6.23 g/cm³", "Neighbours: Ag1 has 4 Se (1 at 2.72, 2 at 2.79 and 1 at 2.86 Å) and 2 Ag at 3.24 Å [AgSe₄, with angles of 88, 108, 112 and 123°]. Ag2 has 2 Se at 2.57 and 2.59 Å (168° apart) and 6 Ag (2 at 3.08, 2 at 3.15 and 2 at 3.18 Å). Ag3 has 4 Se (2 at 2.57 to 2.61 and 2 at 3.31 to 3.45 Å, the nearest two 162° apart) and 3 Ag (1 at 3.02, 1 at 3.18 and 1 at 3.22 Å) [AgSe₄, with angles of 74 to 162°; 1 more Se at 3.99 Å]. Ag4 has 4 Se at 2.79 to 2.97 Å and 4 Ag (2 at 3.02 to 3.08 and 2 at 3.51 to 3.52 Å). Ag5 has 3 Se (1 at 2.72, 1 at 2.74 and 1 at 2.83 Å) and 5 Ag at 3.11 to 3.51 Å. Sn has 4 Se (2 at 2.57, 1 at 2.59 and 1 at 2.61 Å) [SnSe₄ tetrahedron, angles 102 to 111°]. Se1 has 6 Ag at 2.57 to 2.86 Å. Se2 has 1 Sn at 2.61 Å and 4 Ag (2 at 2.61 and 2 at 2.97 Å). Se3 has 5 Ag (2 at 2.57, 1 at 2.72 and 2 at 2.79 Å). Se4 has 5 Ag (1 at 2.59, 2 at 2.83 and 2 at 3.45 Å) and 1 Sn at 2.59 Å. Se5 has 1 Sn at 2.57 Å and 4 Ag (3 at 2.72 to 2.87 and 1 at 3.31 Å). The shortest Ag–Sn distance is 3.53 Å.", "DFT ends in this structure both from the starting structure and from a learned potential's guess.", "Formation energy: −0.145 eV per atom, from fcc Ag (space group Fm-3m), grey Sn (space group Fd-3m) and trigonal Se (space group P3_121).", "Magnetism: no moments survive from a start with parallel spins.", "Band gap (RPBE): 0.13 eV, direct, at Γ."]}, "run_times": {"this_calculation": ["The learned potential PET-MAD, first guess at the structure, which DFT may not use (30 atoms): 13 s on 4 vCPUs (AMD EPYC).", "RPBE single point, 6 runs (30 atoms): from 29 s (3×3×3 k-mesh, light settings) to 94 s (64 k-points) on 4 vCPUs (AMD EPYC), summing to 7.1 min.", "RPBE single point (30 atoms, 72 k-points): 30 s on 16 vCPUs (Intel Xeon).", "RPBE relaxation, 4 runs (30 atoms): from 20 s (18 k-points, 2 steps) to 94 s (72 k-points, 8 steps) on 16 vCPUs, summing to 3.4 min.", "RPBE single point with band energies (30 atoms, 36 k-points, bands at 66 k-points): 2.0 min on 16 vCPUs (Intel Xeon).", "RPBE single point with band energies, 2 runs (30 atoms, 36 k-points, bands at 4 k-points): 51 to 53 s each on 4 vCPUs (AMD EPYC).", "Together these used 2.2 vCPU-hours."]}}